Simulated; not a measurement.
{"formula": "Er", "space_group": "P6_3/mmc", "property": "relaxed structure and ground state", "method": {"name": "r²SCAN0", "program": "our DFT code", "in_general": "The crystal is relaxed with density functional theory in our DFT code, a plane-wave PAW code, using r²SCAN0, a hybrid of r²SCAN with a quarter of exact exchange, with spin. DFT starts from a learned potential's guess (PET-MAD or PET-OMat) where that lies near the starting structure, and from the starting structure too where the guess goes far. A few collinear magnetic orders are tried wherever a moment survives, and the relaxation keeps the starting symmetry unless such an order lowers it. All this is at 0 K, for perfectly ordered crystals, without zero-point energy, spin–orbit coupling, a Hubbard U or long-range dispersion forces. Here r²SCAN relaxes each crystal first and searches its magnetic orders. r²SCAN0 then relaxes it again on a coarser k-mesh, and its energy is corrected to the usual mesh by the change that r²SCAN shows between the two. In HSE06, where we tested it, that leaves an error of about 2 meV per atom in an insulator, and up to 20 in a metal. Where both functionals give a crystal no moments and a gap of over 0.15 eV, and r²SCAN shows that the coarser mesh displaces its structure, that is corrected in the same way.", "caveats": ["In a magnetic alloy or element, r²SCAN0 has several states of the d orbitals, and one of lower symmetry may lie below this one. In our tests in HSE06 one did in four of eight such metals, by 0.04 to 0.21 eV per atom. Opposed spins can themselves lower the symmetry and reach such a state, so the difference between the two orders may be off by as much.", "Holding 4f in the core can leave false steps in formation energy against La and Lu, which keep it in the valence. We haven't measured them in r²SCAN0. A frozen 4f shell overstates the lanthanides' contraction. In our r²SCAN tests against measured cells, insulators' volumes were typically 2% too large with Pr or Nd and 1 to 2% too small with Dy to Tm, against 0.5% too large with Y, La or Lu.", "Our PAW files hold the 4f electrons of Er in the core, as those of a trivalent ion, so its 4f moments and levels are left out unless a method treats that shell by name."]}, "notes": ["Er is calculated as trivalent, with its 4f electrons held in the core, so their moment and levels are left out. Its PAW file is pslibrary's, regenerated by Quantum ESPRESSO 7.5's atomic code with an added f projector that was set by agreement with VASP.", "Holding 4f in the core can leave false steps in formation energy against La and Lu, which keep it in the valence. We haven't measured them in r²SCAN0. A frozen 4f shell overstates the lanthanides' contraction. In our r²SCAN tests against measured cells, insulators' volumes were typically 2% too large with Pr or Nd and 1 to 2% too small with Dy to Tm, against 0.5% too large with Y, La or Lu.", "In a magnetic alloy or element, r²SCAN0 has several states of the d orbitals, and one of lower symmetry may lie below this one. In our tests in HSE06 one did in four of eight such metals, by 0.04 to 0.21 eV per atom. Opposed spins can themselves lower the symmetry and reach such a state, so the difference between the two orders may be off by as much.", "r²SCAN0 began from r²SCAN's result, and ran on a coarser k-mesh. Its energy is corrected to the usual mesh by the change that r²SCAN shows between the two, which in a metal leaves it uncertain by 5 to 20 meV per atom."], "values": {"volume_Å3_per_atom": 31.74, "density_g_per_cm3": 8.75, "formation_energy_eV_per_atom": 0.002, "band_gap_eV": 0.0, "magnetic_order_without_4f_moments": "ferromagnetic", "net_spin_moment_without_4f_moments_μB_per_formula_unit": 0.73, "largest_atomic_spin_moment_without_4f_moments_μB": 0.42}, "structure": {"cell": {"a": 3.568, "c": 5.76}, "sites": [["Er", "2c", "1/3", "2/3", 0.25]], "relaxed_in": "r²SCAN0", "starting_structure": "a measured one from the Crystallography Open Database", "before_relaxation": {"space_group": "P6_3/mmc", "cell": {"a": 3.559, "c": 5.587}, "sites": [["Er", "2c", "1/3", "2/3", 0.25]]}}, "measured": ["Measured at an unlisted temperature: a = 3.559 Å and c = 5.587 Å (Spedding et al., Acta Crystallographica, 1956; COD 9010995). The relaxed volume is 3.6% larger."], "notes_on_the_results": {"notes": ["Relaxed Er: space group P6_3/mmc, 2 atoms in the primitive cell, 31.74 Å³ per atom, 8.75 g/cm³", "Neighbours: Er has 12 Er (6 at 3.54 and 6 at 3.57 Å) [anticuboctahedron].", "Formation energy: 0.002 eV per atom, from hcp Er (space group P6_3/mmc, with weak ferromagnetic 5d moments in r²SCAN0).", "Magnetism: undecided, since its best parallel and opposed orders are too close to rank. The results here are for the one that is ferromagnetic, with a net moment of 0.73 μB per formula unit (μ₀M = 0.268 T). The moments within atomic spheres, whose radii are about 0.4 of each atom's shortest bond and so grow with it, are Er 0.42 μB. Er's 4f moment is left out, since its 4f electrons are held in the core. r²SCAN searched the magnetic orders from seven collinear starts, and its best with opposed spins was then relaxed in r²SCAN0 too. In r²SCAN0 that lies 10.5 meV per Er above parallel spins, give or take 20 on these k-meshes, which is too little to rank them. In r²SCAN itself, the best order with opposed spins lies 6.2 meV per Er above parallel spins.", "r²SCAN had relaxed the crystal to 31.12 Å³ per atom.", "Band gap (r²SCAN0): none, so it is a metal."]}, "run_times": {"this_calculation": ["Our DFT code, r²SCAN single point, 17 runs: from 8 s (2 atoms, 1,152 k-points, light settings) to 37 s (4 atoms, 576 k-points, spin-polarised, light settings) on 4 vCPUs, summing to 4.7 min.", "Our DFT code, r²SCAN single point, 2 runs (4 atoms, 1,800 k-points, spin-polarised): 9 to 18 s each on 16 vCPUs (Intel Xeon).", "Our DFT code, r²SCAN relaxation, 3 runs (2 atoms): from 8 s (1,764 k-points, 4 steps) to 29 s (1,764 k-points, spin-polarised, 5 steps) on 4 vCPUs (Intel Xeon), summing to 59 s.", "Our DFT code, r²SCAN relaxation, 5 runs (spin-polarised): from 6 s (4 atoms, 484 k-points, 6 steps) to 21 s (2 atoms, 4,332 k-points, 5 steps) on 16 vCPUs (Intel Xeon), summing to 57 s.", "Our DFT code, r²SCAN0 single point, 2 runs (spin-polarised): 2.4 min (2 atoms, 968 k-points) and 11 min (4 atoms, 484 k-points) on 16 vCPUs (AMD EPYC).", "Our DFT code, r²SCAN0 relaxation, 2 runs (spin-polarised): 5.4 min (2 atoms, 968 k-points, 4 steps) and 16 min (4 atoms, 484 k-points, 5 steps) on 16 vCPUs (AMD EPYC).", "Together these used 10 vCPU-hours."]}}